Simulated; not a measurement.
{"formula": "Sr2InGaS5", "space_group": "Cmc2_1", "property": "Seebeck coefficient against doping and temperature", "of": {"carriers": "electrons"}, "method": {"name": "Boltzmann equation at a constant relaxation time, on r²SCAN's bands with spin–orbit coupling", "program": "The DFT code and BoltzTraP2 26.3.1", "known_error": "In our only tests with gaps over 1 eV in r²SCAN, on three oxides and TiCoSb, whose gaps reach 2.2 eV, it fell short of all 14 measured coefficients, typically by a third. Our checks add no k-points between the lines that a note describes, so a value can occasionally be off by several times what they show, above all where many bands cross near an edge, as in a supercell."}, "notes": ["Each mass is that of one parabolic band with as many electrons and the same conductivity or Seebeck coefficient.", "While one sign of carrier conducts, the coefficient depends on how the relaxation time changes with energy, and not on its length. The second set of values has scattering in proportion to the density of states, which in doped crystals missed measurements by more, nearly always falling short, and sometimes had the wrong sign.", "Doping only moves the Fermi level in the static crystal's bands, which is crude at 10²¹ per cm³. Phonon drag and polarons are left out, and whether the crystal can be so doped or so heated isn't calculated.", "The remaining notes are on the crystal's structure and ground state.", "The gap in r²SCAN is typically 20 to 30% too narrow, by our tests."], "caution": "Some of these results are doubtful; see the notes after them.", "structure": {"cell": {"a": 3.868, "b": 18.013, "c": 12.096}, "sites": [["Sr", "4a", 0, 0.1134, 0], ["Sr", "4a", 0, 0.1227, 0.3698], ["In", "4a", 0, 0.2186, 0.6521], ["Ga", "4a", 0, 0.4399, 0.2379], ["S", "4a", 0, 0.0471, 0.6324], ["S", "4a", 0, 0.2854, 0.0081], ["S", "4a", 0, 0.3171, 0.2971], ["S", "4a", 0, 0.3557, 0.6814], ["S", "4a", 0, 0.4979, 0.4005]], "relaxed_in": "r²SCAN", "starting_structure": "a calculated one from the Alexandria database"}, "values": {"net_doping_per_cm3": [1e+18, 1e+19, 1e+20, 1e+21], "seebeck_coefficient_microvolt_per_K": {"300 K": [-442, -250, -99, -33], "600 K": [-546, -350, -172, -62], "900 K": [-611, -414, -227, -88]}, "seebeck_coefficient_with_scattering_by_density_of_states_microvolt_per_K": {"300 K": [-388, -196, -46, 14], "600 K": [-477, -281, -106, 4], "900 K": [-534, -337, -151, -14]}, "seebeck_coefficient_by_axis_microvolt_per_K": {"a": {"300 K": [-446, -253, -104, -32], "600 K": [-554, -358, -179, -60], "900 K": [-618, -421, -232, -85]}, "b": {"300 K": [-425, -230, -45, -64], "600 K": [-492, -294, -106, -126], "900 K": [-565, -368, -191, -159]}, "c": {"300 K": [-436, -243, -90, -23], "600 K": [-530, -333, -152, -58], "900 K": [-588, -391, -203, -88]}}, "conductivity_over_relaxation_time_1e18_per_ohm_m_s": {"300 K": [0.061, 0.61, 5.6, 37], "600 K": [0.055, 0.55, 5.1, 35], "900 K": [0.048, 0.48, 4.6, 32]}, "conductivity_over_relaxation_time_by_axis_1e18_per_ohm_m_s": {"a": {"300 K": [0.14, 1.4, 13, 99], "600 K": [0.13, 1.3, 12, 92], "900 K": [0.12, 1.2, 11, 84]}, "b": {"300 K": [0.015, 0.15, 1.0, 3.2], "600 K": [0.01, 0.098, 0.71, 3.4], "900 K": [0.0069, 0.067, 0.55, 3.7]}, "c": {"300 K": [0.031, 0.3, 2.6, 8.5], "600 K": [0.025, 0.25, 2.2, 9.7], "900 K": [0.02, 0.2, 1.8, 9.9]}}, "fermi_level_above_the_conduction_band_bottom_eV": {"300 K": [-0.07, 0.0, 0.1, 0.36], "600 K": [-0.19, -0.07, 0.08, 0.35], "900 K": [-0.35, -0.17, 0.03, 0.32]}, "conductivity_mass_in_electron_masses": {"300 K": [0.46, 0.46, 0.51, 0.76], "600 K": [0.51, 0.52, 0.55, 0.81], "900 K": [0.58, 0.59, 0.62, 0.87]}, "seebeck_mass_in_electron_masses": {"300 K": [0.67, 0.68, 0.76, 1.1], "600 K": [0.75, 0.76, 0.81, 1.1], "900 K": [0.83, 0.83, 0.87, 1.0]}, "highest_power_factor_over_relaxation_time_1e10_W_per_m_K2_s": {"300 K": 5.4, "600 K": 16, "900 K": 29}, "doping_at_that_power_factor_per_cm3": {"300 K": 1e+20, "600 K": 2e+20, "900 K": 4e+20}, "seebeck_coefficient_at_that_power_factor_microvolt_per_K": {"300 K": -95, "600 K": -129, "900 K": -136}, "with_a_coefficient_of_at_least_100_microvolt_per_K": {"highest_power_factor_over_relaxation_time_1e10_W_per_m_K2_s": {"300 K": 5.4}, "doping_at_that_power_factor_per_cm3": {"300 K": 9e+19}, "seebeck_coefficient_at_that_power_factor_microvolt_per_K": {"300 K": -102}}, "gap_of_these_bands_eV": 2.22}, "ground_state": {"method": "r²SCAN", "program": "dft", "energy_above_hull_meV_per_atom": 20, "magnetic_order": "none"}, "notes_on_the_results": {"notes": ["The bands have a gap of 2.22 eV, against a gap of 2.24 eV without spin–orbit coupling.", "The sums count the calculated bands' states within 1.2 eV of the band edges, with BoltzTraP2's limit on the Fermi function's argument (fd._FD_XMAX) set to 60. For the second set, our script finds the mean squared velocity at each energy in bins of 0.005 meV, on up to eight randomly shifted k-meshes.", "BoltzTraP2 interpolated the bands from 336 k-points that symmetry leaves distinct, and misses further points near the edges by about 1 meV. The crystal's lattice planes lie up to 12.1 Å apart, so each k-point near a band edge was put on a line of 12 across the zone, at right angles to those planes. As a check, the sums were repeated with lines of half as many, and with a Fourier series that is smoother from one line to the next, each time with other random shifts. That changes the given tables of Seebeck coefficients and conductivities by 5% or less, with a coefficient's size taken as at least 86 μV/K and at most 500.", "The values without an axis are for grains of all orientations side by side. It can conduct under 5% as well along b as it does at best, so the coefficient there is of little use.", "The highest power factor is sought among the dopings of 10¹⁷ to 10²¹ per cm³ that give the coefficient the carriers' own sign, and leave the Fermi level within 0.5 eV of the gap. At 300 K its coefficient is under 100 μV/K in size, so the carriers' own conduction of heat would leave a poor thermoelectric."]}, "run_times": {"this_property": ["r²SCAN+SOC single point with band energies, 3 runs (18 atoms, 24 k-points): from 30 s (bands at 28 k-points) to 1.7 min (bands at 86 k-points) on 16 vCPUs (AMD EPYC), summing to 3.8 min.", "r²SCAN+SOC single point with band energies (18 atoms, 24 k-points, bands at 171 k-points): 2.6 min on 16 vCPUs (Intel Xeon).", "BoltzTraP2, band interpolation and Boltzmann transport, 3 runs (18 atoms, 36 bands): from 18 s (258 irreducible k-points) to 21 s (336 irreducible k-points) on 4 vCPUs (AMD EPYC), summing to 58 s.", "Together these used 1.8 vCPU-hours."]}}